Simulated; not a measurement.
{"formula": "Ni4Zn3", "space_group": "R-3", "property": "electric field gradients and quadrupole couplings", "method": {"name": "r²SCAN", "program": "our DFT code", "known_error": "In our tests on 74 crystals, 83 quadrupole couplings of various elements lay typically 10% from the measured ones, and within 25% four times in five, though small ones can be far off."}, "notes": ["The gradients are for atoms at rest. Vzz is the tensor's principal value of largest size. A coupling is the size of eQVzz/h, for the isotope's tabulated quadrupole moment Q (Stone, IAEA, INDC(NDS)-0833, 2021). A site's number counts its element's sites in the structure's order."], "caution": "Some of these results are doubtful; see the notes after them.", "values": {"sites": {"Ni1": {"Vzz_1e21_V_per_m2": -0.88, "asymmetry": 0.0, "isotope": "61Ni", "quadrupole_coupling_size_MHz": 3.45, "highest_NQR_line_MHz": 1.73}, "Ni2": {"Vzz_1e21_V_per_m2": -1.31, "asymmetry": 0.0, "isotope": "61Ni", "quadrupole_coupling_size_MHz": 5.13, "highest_NQR_line_MHz": 2.56}, "Ni3": {"Vzz_1e21_V_per_m2": 0.43, "asymmetry": 0.77, "isotope": "61Ni", "quadrupole_coupling_size_MHz": 1.68, "highest_NQR_line_MHz": 0.919}, "Zn": {"Vzz_1e21_V_per_m2": -0.66, "asymmetry": 0.07, "Vzz_axis": "at 61° to its shortest bond (to Ni)", "isotope": "67Zn", "quadrupole_coupling_size_MHz": 1.94, "highest_NQR_line_MHz": 0.58}}}, "structure": {"cell": {"a": 10.592, "c": 4.918}, "sites": [["Ni", "3a", 0, 0, 0], ["Ni", "3b", 0, 0, 0.5], ["Ni", "18f", 0.0471, 0.2376, 0.1647], ["Zn", "18f", 0.0466, 0.2353, 0.669]], "relaxed_in": "r²SCAN", "starting_structure": "a calculated one from the Alexandria database"}, "ground_state": {"method": "r²SCAN", "program": "our DFT code", "energy_above_hull_meV_per_atom": 24, "magnetic_order": "none"}, "notes_on_the_results": {"notes": ["Among the atoms of Zn, Vzz lies along 3 different directions.", "The gradient at Ni1, Ni2 and Ni3 is less sure than the known error says. In our repeats of gradients over 0.3 × 10²¹ V/m² that passed our other checks, our DFT code's and VASP's sizes differed by over a quarter at 17 of 48 sites of Ni and 12 of 44 of Ir, against 4% of all others.", "At Ni1, Ni2 and Ni3, a coarser mesh of k-points may change the gradient by up to a quarter, or by 0.04 × 10²¹ V/m² where it is small."]}, "run_times": {"this_property": ["Our DFT code, r²SCAN single point with electric field gradients, 2 runs (14 atoms): 17 s (640 k-points) and 37 s (1,372 k-points) on 16 vCPUs (AMD EPYC)."]}}